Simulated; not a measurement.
{"formula": "Rb5GeP3", "space_group": "Pnma", "property": "orbital make-up of the electronic states", "method": {"name": "r²SCAN+rVV10, with Löwdin's projections of the states", "program": "our DFT code", "known_error": "In our tests on 61 crystals, our DFT code and VASP agreed within 0.05 eV on a centre and 1 point on a share nine times in ten, but another choice of orbitals often changes a share by 10 to 60% of itself, and typically moves a centre by 0.1 eV, or by 0.3 for an early metal's d and 0.7 for a metal's p."}, "notes": ["Our DFT code projects the states on free atoms' orbitals, made orthogonal by Löwdin's method, and our own script averages over energy, so counts and shares are approximate.", "A shell's centre is the mean energy of the middle 80% of its filled states, over all its element's atoms, and its marks are the means around their 10% and 90% points. Its count includes its share of the bonds, so a formally empty shell has one too.", "Energies are from the valence-band top, and states are counted down to −17 eV. A shell may have gaps between its marks, so its centre is a mean and needn't be a level. Weight in a distant band can pull a mark far out, and the centre too.", "The shares of the highest filled and the lowest empty state are means over any states that are degenerate with them. Those within 0.3 eV can differ, since a flatter band nearby can outweigh that state.", "The rest of the states lies in shells that aren't named, such as most elements' outer s, or in no orbital, as between the atoms. Most metals' empty p shells aren't projected on, so their neighbours' counts and shares take in part of that weight.", "These states are calculated without spin–orbit coupling, which would split Rb 4p."], "caution": "The crystal's structure or ground state is in some doubt; see the notes after the results.", "structure": {"cell": {"a": 13.851, "b": 5.534, "c": 15.164}, "sites": [["Rb", "4c", 0.0539, 0.25, 0.1529], ["Rb", "4c", 0.066, 0.25, 0.4459], ["Rb", "4c", 0.1167, 0.25, 0.6828], ["Rb", "4c", 0.2807, 0.25, 0.287], ["Rb", "4c", 0.3553, 0.25, 0.5455], ["Ge", "4c", 0.2614, 0.25, 0.9261], ["P", "4c", 0.1, 0.25, 0.9057], ["P", "4c", 0.3135, 0.25, 0.0672], ["P", "4c", 0.3665, 0.25, 0.8107]], "relaxed_in": "r²SCAN+rVV10", "starting_structure": "a measured one from the Crystallography Open Database"}, "values": {"filled_shells": {"Rb 4p": {"electrons_per_atom": 6.0, "centre_eV": -12.15, "lower_mark_eV": -12.7, "upper_mark_eV": -11.7}, "Ge 4s": {"electrons_per_atom": 1.3, "centre_eV": -9.24, "lower_mark_eV": -12.1, "upper_mark_eV": -5.7}, "Ge 4p": {"electrons_per_atom": 2.6, "centre_eV": null, "lower_mark_eV": null, "upper_mark_eV": -2.3}, "P 3p": {"electrons_per_atom": 4.4, "centre_eV": -1.29, "lower_mark_eV": -3.7, "upper_mark_eV": -0.3}}, "shares_within_0.3_eV_of_the_valence_band_top_percent": {"P 3p": 92, "the rest": 8}, "shares_within_0.3_eV_of_the_conduction_band_bottom_percent": {"Ge 4p": 41, "P 3p": 28, "the rest": 30}, "shares_of_the_highest_filled_state_percent": {"P 3p": 94, "the rest": 6}, "shares_of_the_lowest_empty_state_percent": {"Ge 4p": 44, "P 3p": 22, "the rest": 34}}, "ground_state": {"method": "r²SCAN+rVV10", "program": "our DFT code", "energy_above_hull_meV_per_atom": 0, "magnetic_order": "none"}, "notes_on_the_results": {"notes": ["Part of Ge 4p lies far down, among the s bands, which pull its lower mark down to −9.3 eV, and can pull its centre too, which comes out at −4.31 eV, so neither is given as a value.", "The highest energy at which Rb 4p holds most of the states is −11.69 eV, and the next band begins 0.40 eV above that.", "The remaining notes are on the crystal's structure and ground state.", "At its size, the gap in r²SCAN+rVV10 is typically 20 to 40% too narrow, by our tests, and can be under half the real one."]}, "run_times": {"this_property": ["Our DFT code, r²SCAN+rVV10 single point with density of states (36 atoms, 45 k-points, 160-point k-mesh for the density of states): 2.8 min on 16 vCPUs (AMD EPYC)."]}}